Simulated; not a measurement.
{"formula": "GeSiS3", "space_group": "P2_1/c", "property": "point defect", "of": {"defect": "F on S's site", "site": ["S", "4e", 0.0492, 0.664, 0.9]}, "method": {"name": "r²SCAN+rVV10 supercell at one k-point, searched from several starting structures in PBEsol, corrected for its size, and set against HSE06's band edges", "program": "VASP 6.6.1, with our DFT code for the band edges and the permittivity, and pydefect 0.10.1 for the correction", "known_error": "Twenty donors' levels were 0.15 eV from measured ones on average, but the seven deeper than 0.1 eV were 0.4 off and the worst 1.4; formation energies were 0.5 eV off for Schottky and Frenkel pairs, nearly all in halides, and a like calculation of neutral oxygen vacancies was 0.8 eV off."}, "notes": ["Charges from +1 to −1 were calculated, in a supercell of 60 atoms whose images lie 10.5 Å apart. There, at one mean-value k-point, away from Γ, VASP relaxed 13 defect structures with PBEsol, and then, with r²SCAN+rVV10, the best at each charge that the defect held. A relaxation stops, often at its first step in the second functional, once it is predicted to gain under 4 meV more in the first or 8 meV in the second, and that gain is counted. One that runs out of steps may have up to 50 meV left. The size correction (after Kumagai and Oba) uses a static permittivity of 5.9 to 14.5 by axis. Of three sites it is on the one that is lowest at a charge of +1, by 0.28 and 0.84 eV in PBEsol. Its other charges were started only there, and on another site its levels may differ.", "The remaining notes are on the crystal's structure and ground state.", "The gap in r²SCAN+rVV10 is typically 20 to 30% too narrow, by our tests."], "caution": "Some of these results are doubtful; see the notes after them.", "structure": {"cell": {"a": 7.05, "b": 10.491, "c": 6.562, "beta": 107.14}, "sites": [["Ge", "4e", 0.1244, 0.0429, 0.2774], ["Si", "4e", 0.3083, 0.7245, 0.4861], ["S", "4e", 0.0492, 0.664, 0.9], ["S", "4e", 0.2169, 0.5296, 0.4398], ["S", "4e", 0.5084, 0.7355, 0.8039]], "relaxed_in": "r²SCAN+rVV10", "starting_structure": "a calculated one from the Alexandria database"}, "values": {"host_band_gap_eV": 2.9, "stable_charges": [1, -1], "further_charges_may_be_stable": true, "transition_levels": [{"charges": "+1/-1", "above_valence_band_eV": 1.98, "below_conduction_band_eV": 0.92}], "formation_energy_with_fermi_level_at_valence_band_top_eV": {"+1": -0.4, "0": 1.65, "-1": 3.56}, "formation_energy_with_fermi_level_in_mid_gap_eV": 1.05, "growth_for_these_energies": {"favours_the_defect": "most", "chemical_potentials_from_elements_at_0_K_eV": {"F": -3.99, "S": -0.6}, "in_equilibrium_with": ["the phases into which the crystal would decompose, in its place", "elemental Ge", "solid GeSiS₄ from Alexandria", "solid SiF₄ from the Materials Project"]}, "capture_of_a_carrier": {"charge_before": -1, "captures": "hole", "zero_phonon_line_eV": 1.91, "relaxation_energy_eV": 1.18, "mean_phonon_energy_meV": 24, "huang_rhys_factor": null, "classical_barrier_to_nonradiative_capture_eV": 0.11, "emission_peak_if_radiative_eV": 0.73, "emission_width_at_300_K_eV": 0.6}}, "ground_state": {"method": "r²SCAN+rVV10", "program": "our DFT code", "energy_above_hull_meV_per_atom": 26, "magnetic_order": "none"}, "notes_on_the_results": {"notes": ["Aligned by the mean electrostatic potential, HSE06's valence-band top lies 0.27 eV below r²SCAN+rVV10's, and its conduction-band bottom 0.30 eV above r²SCAN+rVV10's, whose gap is 2.33 eV with the supercell's settings. Unless it is said below, a deep level stays put while those edges move, so its depth changes by that edge's shift.", "The level (+1/−1) takes more than one electron at once, but there the charge 0 lies 0.07 eV higher, so near that a negative U isn't shown.", "At a charge of +1, it has 1 Si at 1.62 Å, where S had 1 Si at 2.10 Å and 1 Ge at 2.43 Å (of which 1 Ge is now 3.15 Å away), and lies 0.6 Å off the site. At a charge of −1, it has 1 Si at 1.71 Å, where S had 1 Si at 2.10 Å and 1 Ge at 2.43 Å (of which 1 Ge is now 2.99 Å away), and lies 0.9 Å off the site, and one Si atom has moved 0.8 Å towards the defect's site.", "These energies put the crystal 26 meV per atom above its competing phases of other formulas, which is within the functional's error, so it is taken as level with them, which narrows the chemical potentials' range or fixes them.", "At a charge of −1 the defect can capture a hole from the valence-band top, which frees 1.91 eV. The atoms then move, by 12.9 amu^½ Å in mass-weighted distance, and give 1.18 eV to phonons, so the emission peaks at 0.73 eV. Of that relaxation, 0.12 eV is the correction for the cell's size, mostly for the ions' polarisation beyond it. The motion and its forces are only those within the cell. By the forces that set off that motion, the phonons' mean energy is 24 meV, and so the Huang–Rhys factor is 49. That makes the band 0.39 eV wide at half its height in the cold, and 0.60 eV at 300 K. The two states' parabolas cross 0.11 eV up, which is the classical barrier to capture without light. Any error in HSE06's gap passes into these energies. This capture is at the level (0/−1), 1.91 eV above the valence-band top and 0.99 eV below the conduction-band bottom. That isn't among the levels above, since the state at a charge of 0 misses being stable by 0.07 eV where it comes nearest. In that state, with one unpaired electron and 69% of the atoms' spin on one Ge, it has 1 Si at 1.61 Å, where S had 1 Si at 2.10 Å and 1 Ge at 2.43 Å (of which 1 Ge is now 3.15 Å away), and lies 0.7 Å off the site. Stiff modes rule the phonons' mean energy, and far softer ones the atoms' motion, so that Huang–Rhys factor can't be trusted. The hole is taken from its band's edge, though by this method it first traps itself in this crystal, by perhaps 0.18 eV, which would lower the zero-phonon line by as much. In our tests in GaN, this method's emission peaks were 0.15 to 0.9 eV too low.", "F₂ is taken as no richer than at 1000 K and 1 bar, and all else is at 0 K. With the Fermi level less than 0.40 eV above the valence-band top its energy is below zero, so it would form until it had pushed the Fermi level back.", "Only the nearest neighbours are listed, so longer bonds may be left out. HSE06 often makes so wide a gap too narrow, by a few tenths of an eV or, in the widest, by over 2 eV, so levels may lie further from one edge or both than is given, and one just inside the true gap may be missed. The edges' error also passes into the formation energies of charged states, and of those with a shallow or localised carrier."]}, "run_times": {"this_property": ["Our DFT code, r²SCAN single point, 2 runs (20 atoms): 10 s (24 k-points) and 17 s (90 k-points) on 4 vCPUs (Intel Xeon 6975P-C).", "Our DFT code, r²SCAN single point with band energies, 3 runs (20 atoms, 24 k-points): from 11 s (bands at 17 k-points) to 36 s (bands at 78 k-points) on 4 vCPUs, summing to 65 s.", "Our DFT code, r²SCAN single point with band energies (20 atoms, 48 k-points, bands at 4 k-points): 3 s on one H100 GPU.", "Our DFT code, HSE06 single point with band energies (20 atoms, 24 k-points, bands at 2 k-points): 3.9 min on 16 vCPUs (AMD EPYC).", "Our DFT code, r²SCAN DFPT Γ-point phonons, permittivity and Born charges with their ground state (20 atoms, 32 k-points, further k-points of its own for the field's response): 2.5 min on 4 vCPUs (AMD EPYC 9R45).", "pydefect, finite-size charge corrections, 13 runs: 3 to 4 s each on 4 vCPUs (AMD EPYC), summing to 41 s.", "Its runs, timed or not, include those on the perfect crystal, and any on an element, but not those behind its hull of competing phases."]}}